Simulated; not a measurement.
{"material": "Pm-3m ThRh₃(111) on R-3m Sb(0001)", "family": "joints between two conductors", "design": {"substrate": "Sb", "film": "ThRh3", "fit": 1}, "method": "One abrupt interface between two stoichiometric slabs in vacuum, at 0 K, with the film strained to the substrate. Indices are on the axes of each space group's standard setting. Each crystal was relaxed beforehand in r²SCAN+rVV10 in VASP. The learned potential PET-MAD ranked its faces and endings, and with D3 chose the arrangement, and but for magnetic metals and some other magnets set the film's thinning and inner displacements and each slab's far face, which DFT holds as they are. r²SCAN+rVV10 in our DFT code (PAW, 480 eV, dipole correction) relaxed up to 6 Å on each side of the interface, and the same atoms of each slab alone, for up to three pairs of endings. The values are those of the pair with the highest work of separation less the cost of its two cuts, which is the potential's less what the bare slabs gain in DFT.", "check_against_measurements": {"summary": "The works were compared with published values for 30 pairs. The 6 pairs of solid elements, whose values rest on estimated surface energies, were 0.27 J/m² off (root mean square), but the 24 of a metal on a carbide, nitride or boride, mostly measured as liquid drops and then raised by 28% (the median by which the solid metals' calculated surface energies exceed their liquids' measured surface tensions), were 1.3 J/m² too high on average, and their differences hardly beat predicting none (1.15 against 1.26 J/m²). The work functions of 41 faces, nearly all of elements, were 0.31 eV off, and 0.11 eV too low on average. Works between other compounds, and the distance, are unchecked. About a fifth of the library was added after this comparison: most of its magnets, ordered alloys and semimetals, every crystal of over 24 atoms, and those with Pr, Nd or a noble gas.", "properties": {"work of separation": {"bar": "missed, with an error in a change of 1.18 J/m², against a bar of 0.45 and 1.44 for predicting no change", "least_change_taken_as_resolved": "1.45 J/m²"}, "contact potential": {"bar": "missed, with an error in a change of 0.41 eV, against a bar of 0.30 and 0.82 for predicting no change", "least_change_taken_as_resolved": "0.45 eV"}}}, "warnings": ["Nothing tests how far the two crystals would react in time, or whether this interface could be grown. Other faces, endings or oxygen contents can give very different values."], "caution": "Some of these results are doubtful; see the notes after them.", "substrate": {"formula": "Sb", "space_group": "R-3m", "lattice_lengths_A": [4.33, 4.33, 11.337], "face": "(0001)", "cells_in_the_ending": 1, "outer_planes_before_relaxing": "Sb, Sb at 1.5 Å", "bare_work_function_eV": 4.27}, "film": {"formula": "ThRh3", "space_group": "Pm-3m", "lattice_lengths_A": [4.095, 4.095, 4.095], "face": "(111)", "cells_in_the_ending": 1, "outer_planes_before_relaxing": "ThRh₃, ThRh₃ at 2.4 Å", "on_the_relaxed_bare_face": "each element's outermost atom lies at a depth of 0.0 Å for Th and 0.2 Å for Rh", "note": "The lattice lengths are the unstrained crystal's, and the bare levels the strained film's.", "bare_work_function_eV": 3.91}, "fit": "4 cells of ThRh₃(111) on 7 of Sb(0001), with [1-10] along [41-50], in 113.6 Å² and 136 atoms; the film is strained by −1.1% and −1.1% in the plane and +1.0% along its normal", "values": {"work_of_separation_J_per_m2": 2.34, "shortest_distance_across_A": 2.53, "contact_potential_eV": -0.36}, "standard_errors": {}, "definitions": {"work_of_separation_J_per_m2": "The energy to part the interface into two relaxed slabs, with the film still strained.", "shortest_distance_across_A": "The shortest distance between an atom of the substrate and one of the film.", "contact_potential_eV": "The film's work function less the substrate's, on the bare faces that join."}, "search": ["the learned potential PET-MAD, with D3's dispersion, relaxed 32 placings, and has a work of separation of 2.46 J/m² for this one", "Sb ends, before relaxing and in one cell of its face, in Sb, Sb at 1.5 Å", "ThRh₃ ends, before relaxing and in one cell of its face, in ThRh₃, ThRh₃ at 2.4 Å"], "other_endings": [], "bonding": "shortest distance across 2.53 Å (Rh–Sb, the film's atom first); contacts within 1.17 times their covalent radii and 0.7 Å of both atoms' shortest: Rh–Sb 21.1 per nm² at 2.53–2.75 Å, Th–Sb 3.5 per nm² at 3.40–3.59 Å", "structure": {"cell_A": [[-2.165, 11.249, 0.0], [-8.659, -7.499, 0.0], [0.0, 0.0, 38.4]], "symbols": "Sb Sb Sb Sb Sb Sb Sb Sb Sb Sb Sb Sb Sb Sb Sb Sb Sb Sb Sb Sb Sb Sb Sb Sb Sb Sb Sb Sb Sb Sb Sb Sb Sb Sb Sb Sb Sb Sb Sb Sb Sb Sb Sb Sb Sb Sb Sb Sb Sb Sb Sb Sb Sb Sb Sb Sb Th Rh Rh Rh Th Rh Rh Rh Th Rh Rh Rh Th Rh Rh Rh Th Rh Rh Rh Th Rh Rh Rh Th Rh Rh Rh Th Rh Rh Rh Th Rh Rh Rh Th Rh Rh Rh Th Rh Rh Rh Th Rh Rh Rh Th Rh Rh Rh Th Rh Rh Rh Th Rh Rh Rh Th Rh Rh Rh Th Rh Rh Rh Th Rh Rh Rh Th Rh Rh Rh Th Rh Rh Rh", "substrate_atoms": 56, "positions_from_the_learned_potential_A": [[-6.49, -3.74, 6.8], [-4.33, -2.49, 8.3], [-6.49, -1.25, 10.62], [-4.33, -0.0, 12.11], [-4.33, -2.5, 14.37], [-6.45, -1.28, 15.91], [-6.18, -4.02, 18.47], [-4.46, -1.22, 20.18], [-8.66, 0.01, 6.8], [-6.49, 1.25, 8.3], [-8.65, 2.5, 10.62], [-6.49, 3.75, 12.11], [-6.49, 1.25, 14.37], [-8.68, 2.48, 15.9], [-8.57, -0.05, 17.76], [-3.32, 2.02, 19.95], [-4.33, 0.01, 6.8], [-2.16, 1.25, 8.3], [-4.32, 2.5, 10.62], [-2.16, 3.75, 12.11], [-2.16, 1.25, 14.37], [-4.3, 2.55, 15.84], [-4.35, 0.19, 17.73], [-8.77, -4.86, 19.96], [-6.49, 3.75, 6.8], [-4.33, 5.0, 8.3], [-6.49, 6.25, 10.62], [-4.33, 7.5, 12.11], [-4.33, 5.0, 14.37], [-6.53, 6.26, 15.91], [-6.58, 1.87, 18.54], [-5.4, 4.58, 19.94], [-8.66, -7.49, 6.8], [-8.66, 5.0, 8.3], [-8.65, -5.0, 10.62], [-6.49, -3.75, 12.11], [-8.66, 5.0, 14.37], [-8.64, -5.01, 15.97], [-0.6, -0.13, 18.51], [-8.69, 4.02, 19.86], [-2.16, 3.75, 6.8], [-8.66, -2.49, 8.3], [-2.16, 6.25, 10.62], [-8.66, -0.0, 12.11], [-8.66, -2.5, 14.37], [-2.19, 6.2, 15.89], [-2.2, 4.42, 18.49], [-7.67, -1.79, 19.96], [-4.33, 7.5, 6.8], [-2.16, 8.75, 8.3], [-2.16, -1.25, 10.62], [-2.16, 11.25, 12.11], [-2.16, 8.75, 14.37], [-2.12, -1.24, 15.91], [-4.42, 7.66, 19.83], [-9.95, 0.93, 20.1], [-9.84, 0.79, 31.6], [-6.61, -2.94, 31.4], [-7.14, -0.19, 31.4], [-9.25, -2.01, 31.4], [-2.25, 5.17, 29.13], [-8.76, -0.44, 29.12], [-8.22, -3.29, 29.11], [-2.78, 7.98, 29.12], [-7.67, -1.7, 26.76], [-2.25, 9.54, 26.76], [-1.71, 6.73, 26.76], [-8.21, 1.11, 26.76], [-9.83, 0.79, 24.45], [-6.57, -2.98, 24.38], [-7.13, -0.12, 24.38], [-9.32, -2.02, 24.37], [-2.25, 5.15, 21.86], [-8.74, -0.48, 22.01], [-9.24, 2.46, 22.04], [-2.89, 7.95, 22.04], [-8.75, -4.83, 31.6], [-7.69, 2.68, 31.4], [-8.22, 5.44, 31.4], [-10.34, 3.61, 31.4], [-1.17, -0.46, 29.13], [-7.68, -6.07, 29.12], [-9.3, 2.33, 29.11], [-1.69, 2.36, 29.12], [-8.75, 3.92, 26.76], [-1.17, 3.92, 26.76], [-0.63, 1.11, 26.76], [-7.12, -4.52, 26.76], [-8.75, -4.83, 24.47], [-7.65, 2.66, 24.38], [-8.2, 5.5, 24.37], [-10.39, 3.6, 24.37], [-1.15, -0.44, 21.88], [-7.63, -6.11, 22.03], [-8.22, -3.24, 22.06], [-1.76, 2.34, 22.06], [-5.51, 4.54, 31.6], [-2.28, 0.81, 31.4], [-2.81, 3.56, 31.4], [-4.92, 1.74, 31.4], [-6.58, 1.42, 29.13], [-4.43, 3.31, 29.12], [-3.89, 0.46, 29.11], [-7.11, 4.23, 29.12], [-3.34, 2.04, 26.76], [-6.58, 5.79, 26.76], [-6.04, 2.98, 26.76], [-3.88, 4.86, 26.76], [-5.5, 4.55, 24.44], [-2.24, 0.77, 24.38], [-2.79, 3.62, 24.36], [-4.98, 1.73, 24.38], [-6.59, 1.44, 21.93], [-4.39, 3.26, 22.02], [-4.94, 6.16, 21.98], [-7.15, 4.25, 22.01], [-4.42, -1.08, 31.6], [-3.36, 6.43, 31.4], [-3.89, 9.19, 31.4], [-6.01, 7.36, 31.4], [-5.5, -4.21, 29.13], [-3.35, -2.32, 29.12], [-4.97, 6.08, 29.11], [-6.02, -1.39, 29.12], [-4.42, 7.67, 26.76], [-5.5, 0.17, 26.76], [-4.96, -2.64, 26.76], [-2.79, -0.77, 26.76], [-4.41, -1.08, 24.46], [-3.32, 6.39, 24.37], [-3.86, 9.25, 24.36], [-6.07, 7.35, 24.36], [-5.52, -4.23, 21.86], [-3.26, -2.43, 22.05], [-3.86, 0.52, 22.04], [-6.16, -1.4, 22.09]], "relaxed_positions_A": [[-6.49, -3.74, 6.8], [-4.33, -2.49, 8.3], [-6.49, -1.25, 10.62], [-4.33, 0.0, 12.11], [-4.33, -2.5, 14.37], [-6.46, -1.29, 15.91], [-6.19, -3.97, 18.43], [-4.47, -1.21, 20.19], [-8.66, 0.01, 6.8], [-6.49, 1.25, 8.3], [-8.65, 2.5, 10.62], [-6.49, 3.75, 12.11], [-6.49, 1.25, 14.37], [-8.7, 2.49, 15.92], [-8.53, -0.07, 17.78], [-3.28, 2.02, 19.97], [-4.33, 0.01, 6.8], [-2.16, 1.25, 8.3], [-4.32, 2.5, 10.62], [-2.16, 3.75, 12.11], [-2.16, 1.25, 14.37], [-4.29, 2.56, 15.84], [-4.38, 0.27, 17.75], [-8.76, -4.87, 19.97], [-6.49, 3.75, 6.8], [-4.33, 5.0, 8.3], [-6.49, 6.25, 10.62], [-4.33, 7.5, 12.11], [-4.33, 5.0, 14.37], [-6.54, 6.27, 15.93], [-6.59, 1.87, 18.63], [-5.37, 4.6, 19.99], [-8.66, -7.49, 6.8], [-8.66, 5.0, 8.3], [-8.65, -5.0, 10.62], [-6.49, -3.75, 12.11], [-8.66, 5.0, 14.37], [-8.64, -5.0, 15.98], [-0.46, -0.28, 18.47], [-8.68, 4.07, 19.88], [-2.16, 3.75, 6.8], [-8.66, -2.49, 8.3], [-2.16, 6.25, 10.62], [-8.66, 0.0, 12.11], [-8.66, -2.5, 14.37], [-2.18, 6.21, 15.89], [-2.25, 4.35, 18.44], [-7.67, -1.82, 19.96], [-4.33, 7.5, 6.8], [-2.16, 8.75, 8.3], [-2.16, -1.25, 10.62], [-2.16, 11.25, 12.11], [-2.16, 8.75, 14.37], [-2.13, -1.24, 15.93], [-4.42, 7.65, 19.91], [-9.94, 0.96, 20.09], [-9.83, 0.77, 31.65], [-6.6, -2.96, 31.44], [-7.13, -0.21, 31.44], [-9.25, -2.03, 31.45], [-2.25, 5.15, 29.18], [-8.76, -0.46, 29.16], [-8.21, -3.31, 29.16], [-2.77, 7.96, 29.17], [-7.66, -1.73, 26.81], [-2.25, 9.52, 26.81], [-1.71, 6.71, 26.81], [-8.2, 1.09, 26.81], [-9.81, 0.78, 24.47], [-6.57, -2.98, 24.41], [-7.11, -0.14, 24.43], [-9.29, -2.04, 24.42], [-2.24, 5.15, 21.94], [-8.75, -0.47, 22.01], [-9.22, 2.46, 22.04], [-2.85, 7.95, 22.05], [-8.75, -4.85, 31.65], [-7.68, 2.66, 31.44], [-8.22, 5.42, 31.44], [-10.33, 3.59, 31.45], [-1.16, -0.48, 29.18], [-7.67, -6.09, 29.16], [-9.29, 2.31, 29.16], [-1.69, 2.34, 29.17], [-8.74, 3.9, 26.81], [-1.16, 3.9, 26.81], [-0.62, 1.09, 26.81], [-7.12, -4.54, 26.81], [-8.74, -4.85, 24.48], [-7.65, 2.66, 24.43], [-8.19, 5.48, 24.42], [-10.36, 3.59, 24.4], [-1.14, -0.45, 21.95], [-7.62, -6.1, 22.04], [-8.22, -3.27, 22.06], [-1.73, 2.32, 22.07], [-5.5, 4.52, 31.65], [-2.27, 0.79, 31.44], [-2.8, 3.54, 31.44], [-4.92, 1.72, 31.45], [-6.58, 1.4, 29.18], [-4.43, 3.29, 29.16], [-3.88, 0.44, 29.16], [-7.1, 4.21, 29.17], [-3.33, 2.02, 26.81], [-6.58, 5.77, 26.81], [-6.04, 2.96, 26.81], [-3.87, 4.84, 26.81], [-5.49, 4.53, 24.47], [-2.24, 0.76, 24.42], [-2.78, 3.6, 24.4], [-4.95, 1.71, 24.43], [-6.58, 1.43, 21.99], [-4.38, 3.25, 22.03], [-4.93, 6.14, 22.05], [-7.1, 4.25, 22.02], [-4.42, -1.1, 31.65], [-3.35, 6.41, 31.44], [-3.89, 9.17, 31.44], [-6.0, 7.34, 31.45], [-5.49, -4.23, 29.18], [-3.34, -2.34, 29.16], [-4.96, 6.06, 29.16], [-6.02, -1.41, 29.17], [-4.41, 7.65, 26.81], [-5.49, 0.15, 26.81], [-4.95, -2.66, 26.81], [-2.79, -0.79, 26.81], [-4.41, -1.09, 24.49], [-3.32, 6.4, 24.41], [-3.85, 9.23, 24.4], [-6.04, 7.34, 24.4], [-5.51, -4.23, 21.95], [-3.27, -2.41, 22.07], [-3.86, 0.49, 22.06], [-6.16, -1.41, 22.1]], "largest_force_eV_per_A": 0.028}, "notes_on_the_results": {"warnings": ["Sb has few states at its Fermi level, which its faces, strain or doping can therefore move, and it's calculated without spin–orbit coupling.", "The joined cell has rearranged, moving an atom of Sb in Sb by 3.3 Å, and another search could end elsewhere."]}, "run_times": ["structure search with the learned potential PET-MAD and D3 (136 atoms): 272 s on 16 vCPUs (Intel Xeon).", "r²SCAN+rVV10 relaxation of a slab in our DFT code, 3 runs (56 to 136 atoms): 52 to 639 s each on 16 vCPUs (AMD EPYC).", "r²SCAN+rVV10 single point of a slab in our DFT code, 2 runs (80 to 136 atoms): 64 to 1,478 s each on 60 vCPUs (AMD EPYC, Intel Xeon).", "r²SCAN+rVV10 single point of a slab in our DFT code (56 atoms): 150 s on 16 vCPUs (AMD EPYC)."]}